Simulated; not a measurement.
{"formula": "Sr4AgF10", "space_group": "R-3m", "property": "band gap and magnetic moments under pressure", "method": {"name": "r²SCAN, from cells of slightly less and more volume with the shape and atoms relaxed, at 0 K", "program": "dft", "known_error": "In our tests of r²SCAN on nine mostly stiff crystals without moments, the gap's dE/d ln V was on average 1.0 eV from the measured one and its dE/dP 7 meV per GPa, though a soft crystal's error per GPa can be many times that, and those tests say nothing of a magnet's slopes."}, "notes": ["The remaining notes are on the crystal's structure and ground state.", "r²SCAN can choose the wrong magnetic order, or give one to a crystal that really has none."], "caution": "Some of these results are doubtful; see the notes after them.", "structure": {"cell": {"a": 4.109, "c": 47.955}, "sites": [["Ag", "3a", 0, 0, 0], ["Sr", "6c", 0, 0, 0.2014], ["Sr", "6c", 0, 0, 0.3954], ["F", "6c", 0, 0, 0.0443], ["F", "6c", 0, 0, 0.1492], ["F", "6c", 0, 0, 0.2538], ["F", "6c", 0, 0, 0.3462], ["F", "6c", 0, 0, 0.4481]], "relaxed_in": "r²SCAN", "starting_structure": "a calculated one from the Alexandria database"}, "values": {"gap_slope_with_pressure_meV_per_GPa": -14.4, "gap_slope_with_log_volume_eV": 1.09, "least_direct_gap_slope_with_log_volume_eV": 1.09, "log_moment_slope_with_log_volume": 0.04, "hydrostatic_bulk_modulus_GPa": 75.5}, "ground_state": {"method": "r²SCAN", "program": "dft", "energy_above_hull_meV_per_atom": 47, "band_gap_eV": 0.15, "magnetic_order": "ferromagnetic", "kind_of_order_is_decided_in_this_method": false}, "notes_on_the_results": {"notes": ["With 1% less and more volume (steps of 0.01 in ln V), and the shape and atoms relaxed, in the same magnetic order, the pressure changes by +0.77 and −0.74 GPa, which is a bulk modulus of 75.5 GPa. Each 1% of volume changes a by 0.35% and c by 0.31%.", "The r²SCAN gap changes by −11 meV when squeezed and by +11 meV when stretched, so dE/d ln V is 1.09 eV and dE/dP is −14.4 meV per GPa.", "The gap stays direct, so the least direct gap has nearly the same slope.", "The integral of the spin density's size, which is 0.07 μB per atom, changes by −0.04% when squeezed and by +0.04% when stretched, so d ln m/d ln V is 0.04. The net moment doesn't change.", "A small strain leads to a lower energy, so the structure may be unstable, and these results are for it with its symmetry kept.", "The remaining notes are on the crystal's structure and ground state.", "The magnetic order is undecided, since the lowest states are too close to rank with confidence.", "Without a U, the gap in r²SCAN of a compound with moments on an open d shell can be several times too narrow."]}, "run_times": {"this_property": ["r²SCAN relaxation in a fixed cell, 5 runs (15 atoms, 196 k-points, spin-polarised): from 10 s (2 steps) to 18 s (4 steps) on 16 vCPUs (AMD EPYC), summing to 65 s.", "r²SCAN single point with band energies, 3 runs (15 atoms, 196 k-points, bands at 88 k-points, spin-polarised): 17 to 19 s each on 16 vCPUs (AMD EPYC), summing to 54 s.", "Together these used 32 vCPU-minutes."]}}